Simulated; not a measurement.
{"formula": "Cu2MgSnTe4", "space_group": "I-4", "property": "point defect", "of": {"defect": "Te vacancy"}, "method": {"name": "r²SCAN+rVV10 supercell at one k-point, searched from several starting structures in PBEsol, corrected for its size, and set against HSE06's band edges", "program": "VASP 6.6.1, with our DFT code for the band edges and the permittivity, and pydefect 0.10.1 for the correction", "known_error": "Seven anion vacancies' levels were 0.6 eV from measured ones on average; formation energies were 0.5 eV off for Schottky and Frenkel pairs, nearly all in halides, and a like calculation of neutral oxygen vacancies was 0.8 eV off."}, "notes": ["The remaining notes are on the crystal's structure and ground state.", "The ground state's two gaps alone don't show whether spin–orbit coupling has inverted the bands.", "r²SCAN+rVV10 puts Cu's and Ag's filled d levels too high, so such a compound's gap is typically 0.6 to 1.1 eV too narrow, and can close.", "With spin–orbit coupling a gap in r²SCAN+rVV10 is usually too narrow, unless the bands are inverted, so it needn't be nearer the real one than the gap without."], "caution": "Some of these results are doubtful; see the notes after them.", "structure": {"cell": {"a": 6.178, "c": 12.358}, "sites": [["Cu", "2a", 0, 0, 0], ["Cu", "2c", 0, 0.5, 0.25], ["Mg", "2b", 0, 0, 0.5], ["Sn", "2d", 0, 0.5, 0.75], ["Te", "8g", 0.2196, 0.2509, 0.1233]], "relaxed_in": "r²SCAN+rVV10", "starting_structure": "a calculated one from the Open Quantum Materials Database"}, "values": {"host_band_gap_eV": 0.71, "stable_charges": [0], "further_charges_may_be_stable": true, "transition_levels": [], "formation_energy_with_fermi_level_at_valence_band_top_eV": {"0": 1.71}, "formation_energy_with_fermi_level_in_mid_gap_eV": 1.71, "growth_for_these_energies": {"favours_the_defect": "most", "chemical_potentials_from_elements_at_0_K_eV": {"Te": -0.22}, "in_equilibrium_with": ["the phases into which the crystal would decompose, in its place", "elemental Cu", "solid SnTe from the Materials Project", "solid Cu₅Sn₂Te₇ from the Materials Project"]}, "opposite_growth": {"chemical_potentials_from_elements_at_0_K_eV": {"Te": -0.09}, "in_equilibrium_with": ["the phases into which the crystal would decompose, in its place", "solid MgTe from the Materials Project", "solid MgTe₂ from the Materials Project"], "adds_to_formation_energy_eV": 0.13}}, "ground_state": {"method": "r²SCAN+rVV10", "program": "our DFT code", "energy_above_hull_meV_per_atom": 30, "magnetic_order": "none"}, "notes_on_the_results": {"notes": ["Charges from +2 to 0 were calculated, in a supercell of 48 atoms whose images lie 11.6 Å apart. There, at one mean-value k-point, away from Γ, VASP relaxed six defect structures with PBEsol, and then, with r²SCAN+rVV10, the best at each charge that the defect held. A relaxation stops, often at its first step in the second functional, once it is predicted to gain under 4 meV more in the first or 8 meV in the second, and that gain is counted. One that runs out of steps may have up to 50 meV left. The size correction (after Kumagai and Oba) uses a static permittivity of 11.8 to 12.0 by axis, from our DFT code's perturbation theory with r²SCAN. That functional gives this crystal a direct gap of only 0.30 eV, so the permittivity is a rough one, from a coarse k-mesh that avoids the points of high symmetry.", "Aligned by the mean electrostatic potential, HSE06's valence-band top lies 0.41 eV below r²SCAN+rVV10's, and its conduction-band bottom 0.09 eV above r²SCAN+rVV10's, whose gap is 0.21 eV with the supercell's settings. These values leave out spin–orbit coupling, which narrows the ground state's gap by 0.15 eV. Unless it is said below, a deep level stays put while those edges move, so its depth changes by that edge's shift.", "The defect is neutral at every Fermi level, with no level in the gap.", "At a charge of 0, its 2 nearest Cu (at first 2.57 Å away) move about 0.6 Å outwards, its nearest Mg (at first 2.77 Å away) moves about 0.05 Å outwards, and its nearest Sn (at first 2.80 Å away) moves about 0.6 Å inwards.", "These energies put the crystal 30 meV per atom above its competing phases of other formulas, so it is taken as level with them, which narrows the chemical potentials' range or fixes them.", "No run was made at a negative charge, since the search stops where PBEsol shows no level of the defect's own for more electrons, so such a state isn't ruled out."]}, "run_times": {"this_property": ["Our DFT code, r²SCAN single point, 2 runs (8 atoms): 8 s (36 k-points) and 13 s (144 k-points) on 4 vCPUs (AMD EPYC).", "Our DFT code, r²SCAN single point with band energies, 3 runs (8 atoms, 5×5×5 k-mesh): from 11 s (bands at 3 k-points) to 29 s (bands at 80 k-points) on 4 vCPUs (AMD EPYC), summing to 53 s.", "Our DFT code, HSE06 single point with band energies, 2 runs (8 atoms, 75 k-points): 70 s (bands at 3 k-points) and 91 s (bands at 2 k-points) on 16 vCPUs.", "Our DFT code, HSE06 single point (8 atoms, 75 k-points): 54 s on 16 vCPUs (Intel Xeon).", "Our DFT code, r²SCAN single point with band energies (8 atoms, 75 k-points, bands at 4 k-points): 14 s on 4 vCPUs (Intel Xeon).", "Our DFT code, r²SCAN DFPT permittivity and Born charges with their ground state (8 atoms, 32 k-points): 14 min on 4 vCPUs (Intel Xeon).", "Our DFT code, r²SCAN DFPT Γ-point phonons with their ground state (8 atoms, 32 k-points): 14 min on 16 vCPUs (Intel Xeon).", "pydefect, finite-size charge corrections, 3 runs: 3 to 4 s each on 4 vCPUs, summing to 10 s.", "Its runs, timed or not, include those on the perfect crystal, and any on an element, but not those behind its hull of competing phases."]}}